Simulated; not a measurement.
{"material": "amorphous Ca₄₀Si₃₈Al₂₂ oxide", "nominal_atomic_percent": {"Al": 8.84, "Ca": 16.06, "O": 59.84, "Si": 15.26}, "how_its_cells_were_made": "The learned potential PET-MAD-S 1.6 cooled 6 melts of about 99 atoms (starting temperature 3700 to 4200 K) at 82 to 91 K/ps, with its pressure corrected to DFT's, to 45% of their starting temperature, and then to 300 K in a few ps. VASP, in r²SCAN+rVV10 without spin, then relaxed each glass's atoms and volume at 0 K. Springs kept the hot anions from pairing. So fast a quench leaves more disorder than a real glass has, and the composition may really crystallise or unmix.", "cell": "Number 4 of 6. One cell's values scatter about the glass's.", "atoms_in_the_cell": {"Al": 10, "Ca": 16, "O": 61, "Si": 15}, "structure": {"method": "A learned potential's quench, last relaxed in r²SCAN+rVV10 by our DFT code.", "cubic_cell_side_angstrom": 11.126, "positions_angstrom": {"Al": [[4.14, 8.23, 1.2], [4.78, 1.83, 10.56], [6.09, 7.15, 3.15], [4.64, 2.56, 3.23], [8.75, 8.86, 3.58], [10.89, 9.51, 1.35], [3.08, 3.84, 0.72], [4.47, 10.51, 3.5], [8.09, 9.32, 0.65], [9.79, 5.31, 3.66]], "Ca": [[10.0, 0.96, 11.0], [2.12, 2.31, 8.71], [10.06, 2.73, 5.4], [6.63, 6.29, 5.79], [2.64, 0.21, 1.23], [0.49, 9.05, 4.97], [4.96, 7.49, 8.61], [7.87, 0.83, 3.0], [10.44, 3.95, 9.73], [2.61, 0.93, 5.58], [3.13, 5.66, 3.18], [1.7, 5.31, 6.75], [5.9, 5.45, 0.34], [8.36, 7.06, 9.22], [1.57, 8.31, 7.99], [6.44, 3.85, 8.54]], "O": [[10.41, 8.88, 2.94], [10.14, 6.41, 4.97], [10.7, 3.03, 0.79], [9.53, 0.22, 7.36], [10.48, 4.5, 6.8], [1.66, 7.01, 10.18], [6.09, 10.78, 4.15], [9.66, 9.87, 0.13], [4.0, 9.66, 2.1], [2.36, 7.8, 5.75], [11.07, 6.99, 7.36], [8.47, 6.27, 7.11], [3.76, 9.83, 4.97], [0.18, 1.05, 9.1], [7.92, 9.79, 2.32], [5.94, 3.06, 10.96], [4.0, 0.97, 2.93], [5.0, 7.87, 6.47], [3.03, 0.41, 7.83], [9.32, 9.71, 5.11], [3.14, 2.31, 10.97], [4.16, 3.83, 2.09], [3.36, 5.15, 5.24], [4.12, 2.71, 4.88], [0.2, 0.11, 1.63], [7.86, 0.88, 5.49], [2.68, 7.23, 1.46], [1.46, 4.48, 9.28], [5.62, 4.35, 6.51], [7.94, 1.45, 0.84], [5.08, 1.77, 8.84], [1.42, 9.31, 0.52], [9.74, 5.82, 10.48], [3.09, 6.36, 8.31], [11.06, 4.13, 3.44], [7.58, 4.08, 1.42], [10.03, 1.28, 3.67], [11.05, 7.46, 0.92], [5.56, 7.29, 1.51], [8.34, 7.58, 0.45], [7.22, 10.01, 6.62], [0.66, 10.12, 7.16], [5.25, 0.67, 6.5], [6.85, 9.61, 10.59], [1.27, 2.11, 2.67], [1.23, 11.02, 4.06], [3.6, 5.14, 10.71], [6.42, 2.68, 3.27], [5.17, 10.22, 8.7], [1.65, 4.47, 1.5], [4.79, 0.18, 11.09], [9.4, 5.95, 2.15], [6.41, 5.98, 9.36], [0.58, 1.61, 6.59], [3.12, 3.44, 7.14], [7.5, 7.68, 4.0], [8.3, 3.19, 9.98], [4.34, 8.71, 10.61], [6.23, 5.38, 3.34], [4.53, 7.47, 3.99], [8.45, 4.2, 4.07]], "Si": [[2.48, 5.67, 9.63], [3.89, 8.21, 5.35], [0.49, 3.45, 2.05], [6.43, 11.12, 5.67], [1.47, 7.7, 0.5], [8.67, 10.68, 6.19], [0.06, 0.43, 7.59], [5.33, 9.99, 10.33], [9.99, 6.05, 6.59], [7.18, 4.1, 3.05], [7.55, 2.88, 0.25], [4.6, 0.46, 7.99], [0.32, 0.81, 3.11], [9.62, 6.61, 0.74], [4.13, 3.93, 5.98]]}}, "density": {"method": "The volume that VASP's r²SCAN+rVV10 gave after the learned potential's quench.", "known_error": "It was 4% from the measured density (root mean square) in 45 oxide glasses and dense films.", "g_per_cm3": 2.78}, "thermal_conductivity": {"method": "Calculated by the harmonic theory of Allen and Feldman, in r²SCAN+rVV10 without spin, by our plane-wave PAW DFT code. That relaxed the cell's atoms again at its volume, to 0.003 eV/Å, and found its force constants by perturbation theory, at 500 eV and Γ. They were interpolated to 4×4×4 wavevectors, with the long-ranged forces of the Born charges. A mode's diffusivity sums its couplings to the others by the heat flux, and we gave that sum's delta function a Gaussian's standard deviation of 1.3 meV, which is four spacings of the lower half of the modes. The modes have Bose–Einstein statistics, and the structure is frozen at every temperature. Anharmonicity, the long free paths of sound waves, any electrons' heat and a film's interfaces are left out.", "known_error": "It usually reads low, and it failed its check on films. For about 55 bulk oxide glasses at room temperature, it gave a median 0.8 of the measured value, and 0.65 to 1.1 for eight in ten. About a quarter of those were measured as diffusivities, which we multiplied by our own heat capacities. For 19 oxide and nitride films the median was 0.8 too, but that range was 0.5 to 1.6, and it predicted the changes between one laboratory's films no better than assuming none. In–Zn and In–Ga–Zn oxides read 0.45 to 0.75, and no oxide of Hf or Zr could be checked. Other temperatures are nearly unchecked, and the cold values can be much lower still, as Si₃N₄'s was at 100 K.", "at_300_k_w_per_m_k": 0.924, "along_x_y_and_z_at_300_k_w_per_m_k": [0.965, 0.906, 0.901], "by_temperature_w_per_m_k": {"100 K": 0.5, "150 K": 0.678, "200 K": 0.792, "250 K": 0.869, "300 K": 0.924, "400 K": 0.996, "500 K": 1.04, "600 K": 1.06}}, "dielectric_response": {"method": "Perturbation theory in r²SCAN+rVV10 by our DFT code, on a shifted 2×2×2 mesh, with the ions' part from the harmonic modes at Γ. One soft mode can dominate that part in a cell.", "known_error": "These weren't themselves checked against measurements. In 356 oxide cells both constants were a median 2% above those of a method in VASP, whose static constant erred by about 25% against measured oxides. That one was 1.6 to 1.8 times too high for five of nine films with much La or Zr, and only 0.4 to 0.6 of the four highest measured constants, those of Nb₂O₅, SrTa₂O₆, LaLuO₃ and a bismuth borate.", "electronic_dielectric_constant": 2.66, "static_dielectric_constant": 9.8, "mean_born_charges_e": {"Al": 2.61, "Ca": 2.35, "O": -1.79, "Si": 3.03}}, "run_times": ["r²SCAN+rVV10 relaxation, perturbation theory with a field and Allen–Feldman sums in our DFT code (102 atoms): 490 s on 16 vCPUs (AMD EPYC)."]}